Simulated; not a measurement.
{"formula": "LaOBr", "space_group": "P4/nmm", "property": "electronic permittivity and Born charges", "method": {"name": "HSE06 perturbation theory, with the ions held, on the structure from r²SCAN", "program": "dft", "known_error": "In our tests of HSE06 on 19 crystals without moments, the electronic permittivity was typically 2% from the measured one, and at worst 35% too low."}, "notes": ["The indices and the reflectance, at normal incidence, hold well below the gap and above the vibrations, and the polarisability is by Clausius and Mossotti's relation. A single permittivity is a mean over directions, and the single index and the reflectance follow from the mean electronic permittivity. The principal indices are listed lowest first, and the birefringence is their spread.", "Tensors have x along a and y in the plane of a and b, and a Born tensor is that of the atom at its site's listed position, with a row for each direction of the field.", "The structure's stability wasn't tested in HSE06.", "The remaining notes are on the crystal's structure and ground state.", "The gap in r²SCAN is typically 20 to 30% too narrow, by our tests."], "values": {"electronic_permittivity": 4.14, "refractive_index": 2.03, "principal_refractive_indices": [1.99, 2.057, 2.057], "birefringence": 0.067, "reflectance_below_the_gap": 0.116, "electronic_polarisability_Å3_per_formula_unit": 8.01, "electronic_permittivity_tensor": [[4.23, 0, 0], [0, 4.23, 0], [0, 0, 3.96]], "born_charges_e": [{"site": "La", "mean": 4.14, "tensor": [[4.41, 0, 0], [0, 4.41, 0], [0, 0, 3.6]]}, {"site": "O", "mean": -2.77, "tensor": [[-3.0, 0, 0], [0, -3.0, 0], [0, 0, -2.32]]}, {"site": "Br", "mean": -1.37, "tensor": [[-1.41, 0, 0], [0, -1.41, 0], [0, 0, -1.28]]}]}, "measured": ["Measured on LaOBr (tetragonal, P4/nmm): refractive index 2 (Tb- or Tm-doped phosphor)."], "structure": {"origin_choice": 2, "cell": {"a": 4.142, "c": 7.647}, "sites": [["La", "2c", 0.25, 0.25, 0.1572], ["O", "2a", 0.75, 0.25, 0], ["Br", "2c", 0.25, 0.25, 0.6427]], "relaxed_in": "r²SCAN", "starting_structure": "a measured one from the Crystallography Open Database"}, "ground_state": {"method": "r²SCAN", "program": "dft", "energy_above_hull_meV_per_atom": 0, "magnetic_order": "none"}, "run_times": {"this_property": ["HSE06 single point (6 atoms, 18 k-points): 7 s on 16 vCPUs (AMD EPYC).", "HSE06 DFPT permittivity and Born charges with their ground state (6 atoms, 18 k-points, further k-points of its own for the field's response): 19 s on 16 vCPUs (AMD EPYC).", "Together these used 6.9 vCPU-minutes."]}}